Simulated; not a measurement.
{"formula": "Ba2CaSe3", "space_group": "P-3m1", "property": "electric field gradients and quadrupole couplings", "method": {"name": "r²SCAN+rVV10", "program": "dft", "known_error": "In our tests on 74 crystals, 83 quadrupole couplings of various elements lay typically 10% from the measured ones, and within 25% four times in five, though small ones can be far off."}, "notes": ["The gradients are for atoms at rest. Vzz is the tensor's principal value of largest size. A coupling is the size of eQVzz/h, for the isotope's tabulated quadrupole moment Q (Stone, IAEA, INDC(NDS)-0833, 2021). A site's number counts its element's sites in the structure's order.", "The remaining notes are on the crystal's structure and ground state.", "The gap in r²SCAN+rVV10 is typically 20 to 30% too narrow, by our tests."], "values": {"sites": {"Ba": {"Vzz_1e21_V_per_m2": -2.58, "asymmetry": 0.0, "Vzz_axis": "along c", "isotope": "137Ba", "quadrupole_coupling_size_MHz": 14.7, "highest_NQR_line_MHz": 7.37}, "Ca": {"Vzz_1e21_V_per_m2": 0.79, "asymmetry": 0.0, "isotope": "43Ca", "quadrupole_coupling_size_MHz": 0.78, "highest_NQR_line_MHz": 0.167}, "Se1": {"Vzz_1e21_V_per_m2": 1.54, "asymmetry": 0.0}, "Se2": {"Vzz_1e21_V_per_m2": -1.68, "asymmetry": 0.0}}}, "structure": {"cell": {"a": 4.502, "c": 11.091}, "sites": [["Ba", "2d", "1/3", "2/3", 0.322], ["Ca", "1a", 0, 0, 0], ["Se", "1b", 0, 0, 0.5], ["Se", "2d", "1/3", "2/3", 0.856]], "relaxed_in": "r²SCAN+rVV10", "starting_structure": "a calculated one from the Open Quantum Materials Database"}, "ground_state": {"method": "r²SCAN+rVV10", "program": "dft", "energy_above_hull_meV_per_atom": 37, "magnetic_order": "none"}, "run_times": {"this_property": ["r²SCAN+rVV10 single point with electric field gradients (6 atoms, 243 k-points): 13 s on 4 vCPUs (AMD EPYC)."]}}